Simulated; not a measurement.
{"material": "amorphous Si₀.₆Hf₀.₄O₁.₇₁N₀.₁₉ on Si₃Ge", "family": "amorphous insulators on silicon, germanium and other cubic channels", "design": {"channel": "Si3Ge", "host": "Si", "guest": "Hf", "share": 0.4, "nitrogen": 0.1}, "what": "one periodic stack of amorphous Si₀.₆Hf₀.₄O₁.₇₁N₀.₁₉ and Si₃Ge(001), with two interfaces", "formula": "Hf17Ge24N10O87Si90", "method": "A stack is periodic, with two abrupt interfaces on Si₃Ge(001), and has no native oxide, interlayer, hydrogen or fixed charge. The insulator has just enough extra anions to take the electrons of the faces' cut bonds. The channel is an unstrained, ordered cell of eight atoms, and not a random alloy. The insulator was melted and quenched between the faces by the learned potential PET-MAD, with every mass set to 25 u, under restraints that keep the channel whole, its back bonds free of anions, the anions apart and the film unpolarised. Then r²SCAN relaxed it for up to about eight steps at one k-point, with the channel's inner planes held, and lined up the two sides by the potentials at their atoms. The insulator's edges are medians over 6 cells of the glass alone, which PET-MAD quenched and r²SCAN relaxed. They are from PBE0 with 1/ε∞ of exact exchange, in one snapshot of PET-MAD's zero-point and 300 K vibrations. The channel's edges are HSE06's at r²SCAN's lattice, with the valence edge raised as spin–orbit coupling raises r²SCAN's. The code is our DFT code, but for the channel's lattice and spin–orbit shift and the glass's ε∞, which are VASP's.", "check_against_measurements": {"summary": "This method failed its check, against internal photoemission from one group on 12 channels and photoemission from seven groups on silicon. Between channels, a change in the insulator's conduction edge over the channel's valence edge was 0.68 eV off (root mean square), where 0.5 was allowed and predicting no change gives 0.70. A change of insulator was 0.69 eV off for electrons, against 0.64, and 0.87 for holes, against 0.92. Without silica, both were about twice as far off as predicting no change. Against internal photoemission, the conduction edges of insulators other than silica lay 0.5 eV too low on silicon, on average, and 0.5 eV too high on germanium. Barriers for holes were 0.7 eV too high on average, and Al₂O₃'s and HfO₂'s on silicon 0.9 to 2.3 eV too high. Nine of the alloy channels weren't compared, SiGe among them. The channel's gap, which the barrier for electrons subtracts, is unchecked, as are the density, the permittivity and the bonds.", "properties": {}}, "caveats": ["The potential feels no long-range field, and it sets where the ions near the interface end up, and so the interface's dipole. Melting eight pairs again in r²SCAN moved their mean barriers by up to 0.7 eV, and the standard errors leave that out.", "A stack has a gap if r²SCAN gives it over 0.3 eV at its one k-point. The others are averaged in, and the mean is unsound if they are the majority.", "By our own rule, a cell is partly crystallised if its cations' strongest Bragg peak is over half a perfect crystal's. Glassy ones have 0.15 to 0.4 of it, and some lie between.", "The hybrid's gaps of these glasses can miss those of real films by about 2 eV either way. Silica's is 9.9 eV against a measured 8.9 (Afanas'ev and Stesmans, 2000)."], "against_photoemission": "This very pair wasn't compared. In the check's Si₀.₆Hf₀.₄O₂ on Si, the insulator's conduction edge over the channel's valence edge is 0.28 eV above one group's measured value, and the barrier for holes is 1.22 eV above one group's measured value. Nitrogen moves the valence edge, and this design may miss by another amount.", "this_stack": {"electron_barrier_ev": 0.936, "hole_barrier_ev": 5.319, "r2scan_gap_at_one_k_point_ev": 0.157}, "mean_of_all_stacks": {"electron_barrier_ev": 2.358, "hole_barrier_ev": 3.893, "percent_with_a_gap": 70.0}, "partly_crystallised": false, "strongest_bragg_peak_of_the_cations": 0.169, "mean_atom_of_the_channel_faces": {"bonds_to_insulator_anions": 2.0, "bonds_to_insulator_cations": 0.062, "bonds_along_the_face": 0.0, "share_with_under_four_bonds": 0.062}, "largest_force_left_ev_angstrom": 0.108, "quench_ps": 14.1, "structure_from_learned_potential": {"lattice_angstrom": [[10.99, 0.0, 0.0], [0.0, 10.99, 0.0], [0.0, 0.0, 32.172]], "sites_fractional": [["Si", 0.0059, 0.0018, 0.4215], ["Si", 0.2204, 0.1997, 0.434], ["Si", 0.0213, 0.5125, 0.4243], ["Si", 0.2112, 0.7256, 0.4206], ["Si", 0.5344, 0.019, 0.4283], ["Si", 0.7342, 0.2271, 0.4307], ["Si", 0.4579, 0.5388, 0.4396], ["Si", 0.7992, 0.8023, 0.4286], ["Ge", 0.1324, 0.3615, 0.3876], ["Si", 0.3782, 0.1216, 0.3895], ["Ge", 0.1187, 0.8735, 0.3787], ["Si", 0.3712, 0.6364, 0.3826], ["Ge", 0.6107, 0.3887, 0.3972], ["Si", 0.8757, 0.1327, 0.3838], ["Ge", 0.6384, 0.88, 0.3847], ["Si", 0.8766, 0.632, 0.387], ["Si", 0.0013, 0.2527, 0.3415], ["Ge", 0.2573, 0.0022, 0.3417], ["Si", 0.9941, 0.7445, 0.3396], ["Ge", 0.2531, 0.4957, 0.3423], ["Si", 0.4983, 0.2558, 0.3464], ["Ge", 0.7557, 0.0061, 0.3398], ["Si", 0.5052, 0.7551, 0.3425], ["Ge", 0.7444, 0.5011, 0.3464], ["Si", 0.1236, 0.1264, 0.2989], ["Si", 0.3764, 0.3736, 0.2989], ["Si", 0.1236, 0.6264, 0.2989], ["Si", 0.3764, 0.8736, 0.2989], ["Si", 0.6236, 0.1264, 0.2989], ["Si", 0.8764, 0.3736, 0.2989], ["Si", 0.6236, 0.6264, 0.2989], ["Si", 0.8764, 0.8736, 0.2989], ["Si", 0.9986, 0.0014, 0.2571], ["Si", 0.2514, 0.2486, 0.2571], ["Si", 0.9986, 0.5014, 0.2571], ["Si", 0.2514, 0.7486, 0.2571], ["Si", 0.4986, 0.0014, 0.2571], ["Si", 0.7514, 0.2486, 0.2571], ["Si", 0.4986, 0.5014, 0.2571], ["Si", 0.7514, 0.7486, 0.2571], ["Ge", 0.1236, 0.3736, 0.2144], ["Si", 0.3764, 0.1264, 0.2144], ["Ge", 0.1236, 0.8736, 0.2144], ["Si", 0.3764, 0.6264, 0.2144], ["Ge", 0.6236, 0.3736, 0.2144], ["Si", 0.8764, 0.1264, 0.2144], ["Ge", 0.6236, 0.8736, 0.2144], ["Si", 0.8764, 0.6264, 0.2144], ["Si", 0.9986, 0.2486, 0.1708], ["Ge", 0.2514, 0.0014, 0.1708], ["Si", 0.9986, 0.7486, 0.1708], ["Ge", 0.2514, 0.5014, 0.1708], ["Si", 0.4986, 0.2486, 0.1708], ["Ge", 0.7514, 0.0014, 0.1708], ["Si", 0.4986, 0.7486, 0.1708], ["Ge", 0.7514, 0.5014, 0.1708], ["Si", 0.1236, 0.1264, 0.1281], ["Si", 0.3764, 0.3736, 0.1281], ["Si", 0.1236, 0.6264, 0.1281], ["Si", 0.3764, 0.8736, 0.1281], ["Si", 0.6236, 0.1264, 0.1281], ["Si", 0.8764, 0.3736, 0.1281], ["Si", 0.6236, 0.6264, 0.1281], ["Si", 0.8764, 0.8736, 0.1281], ["Si", 0.9954, 0.0032, 0.0879], ["Si", 0.2614, 0.2404, 0.0882], ["Si", 0.9965, 0.4913, 0.0841], ["Si", 0.2516, 0.7544, 0.0832], ["Si", 0.4972, 0.9994, 0.0849], ["Si", 0.7435, 0.2541, 0.0867], ["Si", 0.4934, 0.5058, 0.0847], ["Si", 0.7508, 0.7448, 0.0877], ["Ge", 0.1369, 0.3546, 0.0443], ["Si", 0.3807, 0.1286, 0.0406], ["Ge", 0.1138, 0.8827, 0.0415], ["Si", 0.3781, 0.6326, 0.0382], ["Ge", 0.6095, 0.3692, 0.0428], ["Si", 0.8496, 0.1071, 0.0493], ["Ge", 0.6191, 0.8622, 0.046], ["Si", 0.8667, 0.6192, 0.0435], ["Si", 0.9612, 0.178, 0.9954], ["Ge", 0.2081, 0.0523, 0.9991], ["Si", 0.0106, 0.7242, 0.0048], ["Ge", 0.2288, 0.5093, 0.0005], ["Si", 0.4871, 0.2568, 0.9945], ["Ge", 0.7914, 0.9349, 0.0063], ["Si", 0.5274, 0.7385, 0.9954], ["Ge", 0.717, 0.5135, 0.9994], ["O", 0.19, 0.0498, 0.9427], ["Si", 0.5545, 0.5129, 0.5204], ["O", 0.2544, 0.4287, 0.5351], ["Si", 0.742, 0.0945, 0.6879], ["O", 0.3271, 0.8639, 0.5418], ["Hf", 0.3443, 0.4233, 0.9132], ["O", 0.3318, 0.8636, 0.6797], ["Si", 0.1973, 0.9285, 0.552], ["N", 0.7513, 0.2019, 0.9096], ["O", 0.5879, 0.7533, 0.8829], ["O", 0.0919, 0.1802, 0.744], ["Hf", 0.0125, 0.2621, 0.6864], ["Si", 0.9262, 0.3262, 0.495], ["O", 0.6397, 0.8689, 0.7453], ["Si", 0.3362, 0.3755, 0.4965], ["Si", 0.6544, 0.0933, 0.9329], ["Hf", 0.2608, 0.2469, 0.7558], ["O", 0.022, 0.9103, 0.9005], ["O", 0.1055, 0.2058, 0.0087], ["Si", 0.9668, 0.688, 0.7685], ["O", 0.1013, 0.8752, 0.7114], ["O", 0.6301, 0.0129, 0.667], ["Si", 0.7824, 0.3491, 0.657], ["O", 0.0319, 0.2312, 0.5075], ["Si", 0.8173, 0.3271, 0.934], ["Si", 0.3281, 0.7246, 0.6998], ["O", 0.9794, 0.7475, 0.9565], ["Si", 0.0848, 0.1701, 0.5499], ["Hf", 0.3215, 0.4259, 0.6737], ["O", 0.9936, 0.6445, 0.7207], ["O", 0.2254, 0.3925, 0.787], ["N", 0.6926, 0.6164, 0.7321], ["Hf", 0.9628, 0.9289, 0.5864], ["O", 0.9678, 0.7138, 0.6453], ["O", 0.668, 0.1456, 0.7304], ["O", 0.8113, 0.2594, 0.473], ["O", 0.7241, 0.0273, 0.8299], ["N", 0.3812, 0.282, 0.7106], ["O", 0.2658, 0.907, 0.7944], ["O", 0.1658, 0.7244, 0.903], ["Hf", 0.9036, 0.5269, 0.8573], ["O", 0.485, 0.7184, 0.698], ["Si", 0.5842, 0.062, 0.8469], ["N", 0.8257, 0.2023, 0.6632], ["O", 0.1313, 0.2779, 0.5811], ["O", 0.741, 0.443, 0.9496], ["O", 0.2752, 0.7847, 0.4613], ["O", 0.3681, 0.5988, 0.9008], ["Hf", 0.4173, 0.7989, 0.4943], ["Hf", 0.5137, 0.9165, 0.7016], ["O", 0.9752, 0.1014, 0.5736], ["O", 0.1962, 0.0754, 0.5402], ["Si", 0.3745, 0.0046, 0.7899], ["O", 0.981, 0.9522, 0.6496], ["Hf", 0.7858, 0.4441, 0.7615], ["O", 0.6077, 0.3828, 0.7749], ["O", 0.6868, 0.3907, 0.6212], ["O", 0.0438, 0.2791, 0.8195], ["Hf", 0.0471, 0.5592, 0.6576], ["O", 0.1167, 0.0919, 0.4419], ["O", 0.8355, 0.9967, 0.7105], ["O", 0.2858, 0.6964, 0.8315], ["O", 0.1414, 0.4008, 0.6875], ["O", 0.7858, 0.5718, 0.583], ["O", 0.7115, 0.3903, 0.7004], ["O", 0.9169, 0.4195, 0.6564], ["O", 0.5189, 0.5527, 0.8301], ["Si", 0.71, 0.7405, 0.7618], ["O", 0.5678, 0.1695, 0.9648], ["O", 0.2809, 0.2474, 0.4789], ["O", 0.1144, 0.6221, 0.0093], ["O", 0.6178, 0.6303, 0.9805], ["O", 0.0094, 0.1341, 0.886], ["Hf", 0.1629, 0.9726, 0.6626], ["O", 0.2452, 0.3454, 0.8679], ["N", 0.4915, 0.6181, 0.4868], ["O", 0.124, 0.5089, 0.6049], ["Hf", 0.942, 0.8276, 0.6943], ["O", 0.2952, 0.716, 0.7483], ["Si", 0.0271, 0.7653, 0.9095], ["O", 0.3227, 0.3878, 0.6151], ["O", 0.7993, 0.3625, 0.8214], ["N", 0.5681, 0.0082, 0.8971], ["Hf", 0.7856, 0.9882, 0.7728], ["O", 0.7291, 0.9933, 0.9583], ["Si", 0.2323, 0.7632, 0.7916], ["Si", 0.8253, 0.5276, 0.5362], ["Hf", 0.8686, 0.2051, 0.8581], ["Hf", 0.6014, 0.3906, 0.8448], ["O", 0.9751, 0.4307, 0.4636], ["Si", 0.9849, 0.2351, 0.7749], ["Si", 0.6142, 0.6508, 0.8482], ["O", 0.4784, 0.3841, 0.5132], ["O", 0.0766, 0.5016, 0.8426], ["Si", 0.5868, 0.6006, 0.6943], ["O", 0.2612, 0.6148, 0.675], ["O", 0.6987, 0.5012, 0.5106], ["O", 0.9021, 0.3698, 0.8935], ["O", 0.9359, 0.6867, 0.8808], ["N", 0.9181, 0.8975, 0.448], ["O", 0.4915, 0.9793, 0.8185], ["O", 0.3221, 0.139, 0.7979], ["Si", 0.6608, 0.5313, 0.605], ["O", 0.7473, 0.7587, 0.4731], ["O", 0.4921, 0.9401, 0.4687], ["Si", 0.5095, 0.86, 0.9063], ["O", 0.7165, 0.5499, 0.8637], ["O", 0.5125, 0.3776, 0.8948], ["O", 0.8915, 0.5779, 0.7923], ["O", 0.3712, 0.842, 0.889], ["O", 0.6351, 0.6131, 0.6465], ["O", 0.5002, 0.8283, 0.9559], ["O", 0.9691, 0.0651, 0.9629], ["Si", 0.0529, 0.0397, 0.9217], ["Si", 0.2073, 0.4035, 0.5825], ["N", 0.064, 0.8652, 0.5373], ["O", 0.9011, 0.1227, 0.7926], ["O", 0.2027, 0.4723, 0.9491], ["O", 0.1821, 0.9295, 0.6038], ["O", 0.9171, 0.6251, 0.5177], ["O", 0.5757, 0.2045, 0.8367], ["O", 0.0865, 0.738, 0.7913], ["O", 0.4212, 0.0081, 0.7411], ["O", 0.1169, 0.6214, 0.4383], ["O", 0.8885, 0.3939, 0.5379], ["O", 0.8225, 0.8664, 0.5572], ["O", 0.5503, 0.5428, 0.5714], ["O", 0.6712, 0.7301, 0.8096], ["O", 0.4938, 0.4839, 0.6963], ["Hf", 0.9039, 0.8013, 0.5074], ["Si", 0.1544, 0.3841, 0.8318], ["N", 0.9196, 0.3303, 0.7416], ["Si", 0.2984, 0.7134, 0.882], ["O", 0.3956, 0.3448, 0.9704], ["O", 0.9088, 0.2971, 0.9724], ["N", 0.8585, 0.8053, 0.7616], ["Hf", 0.5606, 0.3046, 0.7245], ["O", 0.1407, 0.1462, 0.6675], ["O", 0.6323, 0.1232, 0.4434], ["O", 0.338, 0.4562, 0.4539]]}, "structure_after_r2scan": {"lattice_angstrom": [[10.99, 0.0, 0.0], [0.0, 10.99, 0.0], [0.0, 0.0, 32.172]], "sites_fractional": [["Si", 0.0061, 0.0046, 0.4204], ["Si", 0.2218, 0.2011, 0.4325], ["Si", 0.0224, 0.5158, 0.4227], ["Si", 0.2132, 0.7261, 0.4192], ["Si", 0.5358, 0.0214, 0.4271], ["Si", 0.7348, 0.2285, 0.43], ["Si", 0.4626, 0.5384, 0.4378], ["Si", 0.8002, 0.8022, 0.4275], ["Ge", 0.1319, 0.3622, 0.3875], ["Si", 0.3791, 0.1228, 0.3891], ["Ge", 0.1198, 0.8757, 0.3786], ["Si", 0.3731, 0.6391, 0.382], ["Ge", 0.613, 0.3903, 0.397], ["Si", 0.875, 0.1351, 0.3835], ["Ge", 0.6391, 0.881, 0.3846], ["Si", 0.878, 0.6342, 0.3865], ["Si", 0.0013, 0.2529, 0.3411], ["Ge", 0.2584, 0.0032, 0.3411], ["Si", 0.9959, 0.7461, 0.3391], ["Ge", 0.2539, 0.496, 0.3421], ["Si", 0.4993, 0.2561, 0.3459], ["Ge", 0.757, 0.0072, 0.3393], ["Si", 0.5065, 0.7567, 0.3417], ["Ge", 0.7465, 0.5024, 0.3457], ["Si", 0.1236, 0.1264, 0.2989], ["Si", 0.3764, 0.3736, 0.2989], ["Si", 0.1236, 0.6264, 0.2989], ["Si", 0.3764, 0.8736, 0.2989], ["Si", 0.6236, 0.1264, 0.2989], ["Si", 0.8764, 0.3736, 0.2989], ["Si", 0.6236, 0.6264, 0.2989], ["Si", 0.8764, 0.8736, 0.2989], ["Si", 0.9986, 0.0014, 0.2571], ["Si", 0.2514, 0.2486, 0.2571], ["Si", 0.9986, 0.5014, 0.2571], ["Si", 0.2514, 0.7486, 0.2571], ["Si", 0.4986, 0.0014, 0.2571], ["Si", 0.7514, 0.2486, 0.2571], ["Si", 0.4986, 0.5014, 0.2571], ["Si", 0.7514, 0.7486, 0.2571], ["Ge", 0.1236, 0.3736, 0.2144], ["Si", 0.3764, 0.1264, 0.2144], ["Ge", 0.1236, 0.8736, 0.2144], ["Si", 0.3764, 0.6264, 0.2144], ["Ge", 0.6236, 0.3736, 0.2144], ["Si", 0.8764, 0.1264, 0.2144], ["Ge", 0.6236, 0.8736, 0.2144], ["Si", 0.8764, 0.6264, 0.2144], ["Si", 0.9986, 0.2486, 0.1708], ["Ge", 0.2514, 0.0014, 0.1708], ["Si", 0.9986, 0.7486, 0.1708], ["Ge", 0.2514, 0.5014, 0.1708], ["Si", 0.4986, 0.2486, 0.1708], ["Ge", 0.7514, 0.0014, 0.1708], ["Si", 0.4986, 0.7486, 0.1708], ["Ge", 0.7514, 0.5014, 0.1708], ["Si", 0.1236, 0.1264, 0.1281], ["Si", 0.3764, 0.3736, 0.1281], ["Si", 0.1236, 0.6264, 0.1281], ["Si", 0.3764, 0.8736, 0.1281], ["Si", 0.6236, 0.1264, 0.1281], ["Si", 0.8764, 0.3736, 0.1281], ["Si", 0.6236, 0.6264, 0.1281], ["Si", 0.8764, 0.8736, 0.1281], ["Si", 0.9949, 0.0047, 0.0877], ["Si", 0.2599, 0.2418, 0.0883], ["Si", 0.9933, 0.4941, 0.0842], ["Si", 0.2517, 0.7564, 0.0828], ["Si", 0.4973, 0.9988, 0.0851], ["Si", 0.7443, 0.254, 0.0866], ["Si", 0.4944, 0.5063, 0.0844], ["Si", 0.7467, 0.7488, 0.0872], ["Ge", 0.1374, 0.3608, 0.0456], ["Si", 0.3826, 0.1308, 0.0411], ["Ge", 0.1149, 0.8876, 0.0408], ["Si", 0.3803, 0.6356, 0.0381], ["Ge", 0.6143, 0.3725, 0.0421], ["Si", 0.85, 0.1088, 0.0489], ["Ge", 0.6231, 0.8732, 0.0442], ["Si", 0.868, 0.6262, 0.0434], ["Si", 0.9634, 0.1812, 0.9961], ["Ge", 0.2101, 0.0597, 0.0005], ["Si", 0.0117, 0.7299, 0.0048], ["Ge", 0.2291, 0.5136, 0.002], ["Si", 0.4926, 0.2557, 0.9954], ["Ge", 0.8022, 0.9325, 0.0048], ["Si", 0.5306, 0.7419, 0.9963], ["Ge", 0.7214, 0.5197, 0.9997], ["O", 0.1943, 0.0566, 0.9435], ["Si", 0.558, 0.5133, 0.5185], ["O", 0.2634, 0.4332, 0.5341], ["Si", 0.7518, 0.0954, 0.6876], ["O", 0.3297, 0.8656, 0.5401], ["Hf", 0.3493, 0.4249, 0.9146], ["O", 0.3378, 0.8649, 0.678], ["Si", 0.2012, 0.9322, 0.5499], ["N", 0.7538, 0.2072, 0.9091], ["O", 0.5977, 0.7585, 0.8819], ["O", 0.098, 0.1814, 0.7434], ["Hf", 0.0191, 0.2641, 0.6863], ["Si", 0.9276, 0.3312, 0.4933], ["O", 0.6456, 0.8698, 0.7426], ["Si", 0.341, 0.3774, 0.4945], ["Si", 0.6608, 0.0944, 0.9333], ["Hf", 0.2667, 0.248, 0.7547], ["O", 0.0315, 0.9134, 0.9012], ["O", 0.1085, 0.2102, 0.0079], ["Si", 0.9724, 0.6914, 0.7678], ["O", 0.1102, 0.8697, 0.7085], ["O", 0.6371, 0.0174, 0.6671], ["Si", 0.7899, 0.3505, 0.6558], ["O", 0.0381, 0.2402, 0.5052], ["Si", 0.8206, 0.3322, 0.9341], ["Si", 0.3332, 0.727, 0.6989], ["O", 0.9844, 0.7442, 0.9553], ["Si", 0.0913, 0.1765, 0.5468], ["Hf", 0.3279, 0.4267, 0.6726], ["O", 0.9984, 0.6445, 0.7203], ["O", 0.2355, 0.3915, 0.7872], ["N", 0.6986, 0.6182, 0.731], ["Hf", 0.9626, 0.9408, 0.5838], ["O", 0.9716, 0.7095, 0.6447], ["O", 0.6825, 0.1446, 0.7318], ["O", 0.8135, 0.261, 0.4724], ["O", 0.731, 0.043, 0.8297], ["N", 0.3885, 0.284, 0.71], ["O", 0.2753, 0.9084, 0.7935], ["O", 0.1738, 0.727, 0.9022], ["Hf", 0.9121, 0.5312, 0.8576], ["O", 0.4905, 0.7188, 0.6967], ["Si", 0.5879, 0.0692, 0.8469], ["N", 0.8325, 0.2037, 0.6626], ["O", 0.1429, 0.2788, 0.5793], ["O", 0.7474, 0.4508, 0.9488], ["O", 0.2772, 0.7854, 0.4603], ["O", 0.3757, 0.5998, 0.8997], ["Hf", 0.4201, 0.7989, 0.4924], ["Hf", 0.5201, 0.9168, 0.6995], ["O", 0.9799, 0.1126, 0.5714], ["O", 0.1991, 0.0782, 0.5371], ["Si", 0.3837, 0.0057, 0.7887], ["O", 0.9878, 0.9492, 0.6474], ["Hf", 0.7946, 0.4451, 0.7616], ["O", 0.6143, 0.3834, 0.7738], ["O", 0.6924, 0.3911, 0.6207], ["O", 0.053, 0.279, 0.8195], ["Hf", 0.0552, 0.5591, 0.6565], ["O", 0.1172, 0.0941, 0.4411], ["O", 0.8451, 0.9973, 0.7095], ["O", 0.2915, 0.6968, 0.8306], ["O", 0.1489, 0.401, 0.687], ["O", 0.7895, 0.5727, 0.5822], ["O", 0.7209, 0.3908, 0.6996], ["O", 0.9247, 0.4197, 0.6556], ["O", 0.5275, 0.558, 0.8285], ["Si", 0.7172, 0.7435, 0.7603], ["O", 0.5761, 0.1677, 0.9662], ["O", 0.2832, 0.2503, 0.4775], ["O", 0.1167, 0.6281, 0.0084], ["O", 0.6204, 0.634, 0.9802], ["O", 0.0132, 0.1344, 0.8851], ["Hf", 0.1682, 0.9733, 0.6603], ["O", 0.252, 0.3462, 0.8686], ["N", 0.4952, 0.6183, 0.4853], ["O", 0.1339, 0.5091, 0.6043], ["Hf", 0.9491, 0.8264, 0.6928], ["O", 0.3033, 0.7177, 0.7476], ["Si", 0.0355, 0.7685, 0.9095], ["O", 0.3312, 0.3875, 0.6145], ["O", 0.8064, 0.3634, 0.8201], ["N", 0.5728, 0.0124, 0.8963], ["Hf", 0.7873, 0.9972, 0.7719], ["O", 0.7383, 0.9915, 0.9555], ["Si", 0.2396, 0.765, 0.7908], ["Si", 0.8291, 0.5302, 0.5349], ["Hf", 0.8726, 0.2058, 0.8583], ["Hf", 0.6066, 0.396, 0.8449], ["O", 0.9708, 0.4389, 0.4626], ["Si", 0.9935, 0.2365, 0.7751], ["Si", 0.6223, 0.6564, 0.8471], ["O", 0.4834, 0.3837, 0.5112], ["O", 0.0832, 0.5015, 0.8416], ["Si", 0.5931, 0.6016, 0.6932], ["O", 0.2676, 0.6157, 0.6746], ["O", 0.7027, 0.5033, 0.5098], ["O", 0.9055, 0.3725, 0.893], ["O", 0.9467, 0.6918, 0.8787], ["N", 0.9175, 0.8995, 0.4469], ["O", 0.5027, 0.9829, 0.8166], ["O", 0.3291, 0.1395, 0.7961], ["Si", 0.6644, 0.5306, 0.6035], ["O", 0.7491, 0.7602, 0.4727], ["O", 0.4925, 0.9415, 0.4675], ["Si", 0.5166, 0.8628, 0.9061], ["O", 0.7254, 0.5553, 0.8618], ["O", 0.5199, 0.3868, 0.8944], ["O", 0.8983, 0.581, 0.792], ["O", 0.3801, 0.8432, 0.887], ["O", 0.6394, 0.6127, 0.6452], ["O", 0.505, 0.8297, 0.9552], ["O", 0.9716, 0.0717, 0.9619], ["Si", 0.0586, 0.0441, 0.9223], ["Si", 0.2174, 0.4048, 0.5811], ["N", 0.0644, 0.8711, 0.5374], ["O", 0.9097, 0.1229, 0.7915], ["O", 0.2107, 0.4782, 0.9497], ["O", 0.1927, 0.9384, 0.6019], ["O", 0.9194, 0.6307, 0.5179], ["O", 0.5721, 0.2108, 0.8361], ["O", 0.0933, 0.7425, 0.7896], ["O", 0.431, 0.0074, 0.7399], ["O", 0.1187, 0.6227, 0.4377], ["O", 0.8921, 0.3967, 0.5371], ["O", 0.8234, 0.88, 0.5551], ["O", 0.5536, 0.5399, 0.5702], ["O", 0.6777, 0.7362, 0.8082], ["O", 0.5022, 0.4834, 0.6953], ["Hf", 0.9031, 0.8063, 0.5057], ["Si", 0.163, 0.3843, 0.832], ["N", 0.9291, 0.3328, 0.7416], ["Si", 0.3061, 0.7147, 0.8812], ["O", 0.403, 0.3396, 0.9685], ["O", 0.9103, 0.3004, 0.9724], ["N", 0.8645, 0.808, 0.7603], ["Hf", 0.5685, 0.3079, 0.7235], ["O", 0.1466, 0.1465, 0.668], ["O", 0.6339, 0.1246, 0.4434], ["O", 0.3404, 0.46, 0.4528]]}, "definitions": "The barrier for holes is the channel's valence edge less the insulator's, and that for electrons is the insulator's conduction edge less the channel's. By our own rule, the glass's valence edge passes over one filled level for every 20 anions, which in oxides usually puts it 0.2 to 0.7 eV under the highest, and with nitrogen can put it further. Its conduction edge passes over up to as many empty levels that are spread over fewer than ten atoms.", "run_times": ["r²SCAN and HSE06 on the channel's crystal in our DFT code (8 atoms): 120 s on 16 vCPUs (Intel Xeon).", "melt, quench and vibrations of the glass with PET-MAD, 6 runs (110 atoms): 2,284 to 2,902 s each on 4 vCPUs (AMD EPYC).", "r²SCAN relaxation of the glass in our DFT code, 6 runs (110 atoms): 137 to 365 s each on 16 vCPUs (AMD EPYC, Intel Xeon).", "levels of the glass in our DFT code, once with HSE06 and twice with dielectric-dependent PBE0, 6 runs (110 atoms): 372 to 637 s each on 16 vCPUs (AMD EPYC, Intel Xeon).", "melt and quench of the insulator on the channel with PET-MAD, 10 runs (228 atoms): 1,138 to 1,678 s each on 16 vCPUs (AMD EPYC).", "r²SCAN relaxation of the stack in our DFT code, 10 runs (228 atoms): 170 to 402 s each on 16 vCPUs (AMD EPYC, Intel Xeon)."]}